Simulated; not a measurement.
{"formula": "La5GeBi4", "space_group": "I4/m", "property": "relaxed structure and formation energy", "method": {"name": "r²SCAN+rVV10", "program": "our DFT code"}, "notes": ["A learned potential took the relaxation's first steps, and DFT finished it. No distortion of lower symmetry was looked for, except any that an order of spins or orbitals brings, so the crystal may be unstable against one.", "The hull is built from a list of measured and predicted phases of these elements, in the same method. Most of those were relaxed by a learned potential and then loosely by DFT, which in a few left the potential's cell as it was.", "Without spin–orbit coupling, which lowers free atoms of Tl, Pb, Bi and Po, the cohesive energy is too high.", "The states at the Fermi level are averaged over about 0.1 eV.", "A label such as La1 counts that element's sites, in the structure's order.", "The formation energy is relative to double hcp La, diamond Ge and rhombohedral Bi.", "Our list of phases has no other structure of this formula, so none was compared."], "values": {"formation_energy_eV_per_atom": -1.17, "energy_above_hull_meV_per_atom": 66, "cohesive_energy_eV_per_atom": 4.71, "band_gap_eV": 0.0, "states_at_fermi_level_per_eV_per_atom": 0.55, "unenhanced_sommerfeld_coefficient_mJ_per_K2_per_mol_of_atoms": 1.3, "density_g_per_cm3": 7.58, "volume_Å3_per_atom": 35.1, "magnetic_order": "none", "formation_energy_with_spin_orbit_eV_per_atom": -1.183, "band_gap_with_spin_orbit_eV": 0.0, "states_at_fermi_level_with_spin_orbit_per_eV_per_atom": 0.41, "dimensions_of_bonding": 3, "is_polar": false, "nearest_neighbours_Å": {"La–Ge": 3.15, "La–Bi": 3.28}, "neighbours": {"La1": "4 Bi at 3.28 Å and 2 Ge at 3.28 Å", "La2": "1 Ge at 3.15 Å and 5 Bi (3 at 3.28, 1 at 3.32 and 1 at 3.34 Å)", "Ge": "6 La (4 at 3.15 and 2 at 3.28 Å) [octahedron]", "Bi": "6 La (4 at 3.28, 1 at 3.32 and 1 at 3.34 Å) [octahedron, angles 85 to 93°]"}, "lowest_mixture_of_other_formulas": [{"formula": "LaBi", "space_group": "Fm-3m", "share_of_atoms": 0.8, "formation_energy_eV_per_atom": -1.305, "structure_is_from": "the Materials Project"}, {"formula": "LaGe", "space_group": "Cmcm", "share_of_atoms": 0.2, "formation_energy_eV_per_atom": -0.961, "structure_is_from": "the Materials Project"}], "energy_above_that_mixture_meV_per_atom": 66}, "structure": {"cell": {"a": 10.346, "c": 6.559}, "sites": [["La", "2a", 0, 0, 0], ["La", "8h", 0.2112, 0.4027, 0], ["Ge", "2b", 0, 0, 0.5], ["Bi", "8h", 0.0954, 0.698, 0]], "relaxed_in": "r²SCAN+rVV10", "before_relaxation": {"source": "a calculated one from the Alexandria database", "space_group": "I4/m", "cell": {"a": 10.392, "c": 6.589}, "sites": [["La", "2a", 0, 0, 0], ["La", "8h", 0.212, 0.4025, 0], ["Ge", "2b", 0, 0, 0.5], ["Bi", "8h", 0.0948, 0.6975, 0]]}}, "notes_on_the_results": {"notes": ["The values with spin–orbit coupling rest on a further run, with no atom moved. All the others leave it out. In our tests on six compounds, our DFT code and VASP differed by 0.01 eV per atom on average in the coupling's effect on the formation energy. The coupling's change in the states at the Fermi level is only rough, above all near a band's edge, since its tetrahedra aren't corrected for the bands' curvature.", "No lower state came from starting with parallel or opposed spins."], "on_the_method": {"known_error": "On compounds with a large volume per atom in our tests, it missed measured formation enthalpies by 0.06 eV per atom and volumes by 1.7% on average. Its competing phases and elements may have used any of our builds. Put on one zero, their energies agreed within 0.13 meV per atom in nine of ten, but about one magnetic run in fifty ended in another state."}}, "run_times": {"relaxation_and_ground_state": ["The learned potential PET-MAD, first guess at the structure, which DFT may not use (10 atoms): 8 s on 4 vCPUs (Intel Xeon).", "Our DFT code, r²SCAN+rVV10 single point, 2 runs (10 atoms): 14 s (96 k-points, light settings) and 18 s (32 k-points, spin-polarised) on 4 vCPUs (AMD EPYC).", "Our DFT code, r²SCAN+rVV10 single point, 7 runs (light settings): from 6 s (10 atoms, 192 k-points) to 34 s (20 atoms, 96 k-points, spin-polarised) on 16 vCPUs (AMD EPYC), summing to 93 s.", "Our DFT code, r²SCAN+rVV10 relaxation, 2 runs (10 atoms): 12 s (256 k-points, 2 steps) and 14 s (108 k-points, 5 steps) on 16 vCPUs (AMD EPYC).", "Our DFT code, r²SCAN+rVV10 single point with band energies (10 atoms, 160 k-points, bands at 107 k-points): 16 s on 16 vCPUs (AMD EPYC).", "Our DFT code, r²SCAN+rVV10 single point with density of states (10 atoms, 81 k-points, 648-point k-mesh for the density of states): 16 s on 16 vCPUs (AMD EPYC).", "Our DFT code, r²SCAN+rVV10+SOC single point with density of states (10 atoms, 81 k-points, 648-point k-mesh for the density of states): 44 s on 16 vCPUs (AMD EPYC).", "Together these used 55 vCPU-minutes."]}}